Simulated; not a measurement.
{"fragment": "I", "formula": "I", "covered_by": "Si*, 15 in the cell, or 9.8 a nm²", "face": "NbSi₂(10-12)", "about": "Part of a network of reactions for the thermal atomic layer deposition of NbSi2 on itself. The slab was cut from the crystal at rev-vdW-DF2's lattice (a = 4.810, c = 6.607 Å), and is 7.6 Å thick, with its lowest 52% of atoms held and Si outermost. In rev-vdW-DF2 it had the lowest surface energy, by only 1 to 3%, of 24 endings of 6 low-index faces that aren't polar, each in its smallest cell, at chemical potentials midway between those of the film's equilibria with its two neighbouring solids. In rev-vdW-DF2's tests of this slab with Cl, CO and an adatom, a finer k-mesh than the energies' moved an energy of adsorption by up to 0.006 eV (0.5%), a wider cell (where the site was the same) by 0.01 eV (1.0%), and more held layers by 0.03 eV (2.5%), where the percentages are of those energies' mean size.", "method": "Plane-wave PAW DFT in our DFT code. rev-vdW-DF2 made the structures and vibrations, from starts that learned potentials proposed, and r²SCAN+rVV10, optB88-vdW and RPBE are single points on those structures. optB88-vdW is close kin to rev-vdW-DF2, so their agreement shows little. RPBE has no dispersion, so it binds large fragments too weakly, to the slab and to each other. A star marks what is adsorbed. Energies are electronic, with no zero-point energy unless they say so. PET-MAD ran with D3 dispersion. The slab is Nb27Si60, with its lowest 45 atoms held, in a cell of 1.53 nm² by 25 Å, with a dipole correction. Its k-mesh is 2×2 shifted for structures and 3×3 shifted for energies, which are extrapolated from a Gaussian smearing of 0.2 eV. Each energy had a search for lower electronic states. rev-vdW-DF2's also tested for a magnet, and the other methods have spin only where it found one. In a bond or a structure the slab's atoms are marked (s) and the layer's (l), and z is from the slab's highest atom under the layer alone. Atoms count as bonded within 1.22 times the sum of their covalent radii plus 0.1 Å, and hollows of different stacking aren't told apart. Wavenumbers are with the slab held still, so by the reduced mass the stretch of a bond to one of its atoms is too low, by up to about half where that atom is much the lighter. The layer is held still too, so the stretch of a heavy atom's bond to one of its light atoms can be several times too low. The layer serves as the surface. Its atoms stay near their places in the lowest arrangement found in which all touch the slab, and none of the slab's moves by over about 1.8 Å. Each energy is taken against that layer alone. Whatever the equation names is added to the whole layer. Whether such a layer would form, or last at a process's temperature, isn't tested here.", "the_layer_alone_in_rev-vdW-DF2": {"copies_by_their_bonds": {"Si to 1 Nb and 1 Si": 6, "Si to 1 Nb and 2 Si": 4, "Si to 2 Nb and 3 Si": 2, "Si to 2 Nb and 1 Si": 1, "Si to 2 Nb and 2 Si": 1, "Si to 1 Nb and 3 Si": 1}, "contacts_of_bonding_length_between_copies": {"Si–Si": 16}, "it_rebuilds_the_face": "It moves atoms of the slab by up to about 0.8 Å."}, "known_errors": ["Against 9 binding energies of H, O and small molecules on Ru, Rh and Ir, derived from measurements, the mean absolute error was 0.33 eV (29% of the mean size) in rev-vdW-DF2, 0.49 (43%) in r²SCAN+rVV10, 0.33 (29%) in optB88-vdW and 0.29 (25%) in RPBE. In rev-vdW-DF2, all of them were too strong. RPBE's error is mostly that of NH₃ and two alkanes, which it binds too weakly or not at all. In rev-vdW-DF2, 7 differences between them of over 0.2 eV (0.61 on average) were 25% off, and 100% had the right sign. So rev-vdW-DF2 missed our pass mark (0.2 eV and 25%, with differences under 50% off and 85% right in sign). Trends between faces are barely tested. No measured case had a halogen, a precursor or a large ligand, or was on Mo or a compound.", "That check is of clean faces. Among spectators only two values were checked, water's binding among O on Ru and CO's barrier to burning among O on Rh (with 0.44 of a layer, against the measured 0.5), and the mean absolute error was 0.18 eV (20% of the mean size) in rev-vdW-DF2, 0.33 (37%) in r²SCAN+rVV10, 0.18 (21%) in optB88-vdW and 0.27 (30%) in RPBE. These are too few for a pass.", "A lower arrangement may exist. A fragment that is no step's reactant has seldom had such a start.", "Of 161 random states and tops on covered faces, a search twice as long from another seed found one lower by over 0.1 eV for 29 (18%), by 1.12 eV at most, and only a higher one for 25. It found one for 1 of the 2 that had none.", "In 14 random cases with no spin in the narrower cells, VASP's r²SCAN+rVV10 gave the saddles' heights over their two ends within 0.008 eV of this program's on average (1.0% of their mean size), and 0.04 eV at worst."], "search": "The learned potential PET-MAD relaxed 32 starts. Another learned potential relaxed the lowest again, with more starts. DFT relaxed 3 of the proposed structures.", "reaction": "I(g) → I*", "its_energy_eV": {"covered": {"rev-vdW-DF2": -2.61, "r²SCAN+rVV10": -2.71, "optB88-vdW": -2.62, "RPBE": -1.98, "range": "0.73 eV, 29% of their mean size (0.10 eV without RPBE)", "signs": "agree"}, "clean": {"rev-vdW-DF2": -2.82, "r²SCAN+rVV10": -2.89, "optB88-vdW": -2.77, "RPBE": -2.25}}, "rise_from_the_clean_face_eV": {"rev-vdW-DF2": 0.2, "r²SCAN+rVV10": 0.18, "optB88-vdW": 0.15, "RPBE": 0.27, "range": "0.12 eV, 60% of their mean size (0.05 eV without RPBE)", "signs": "agree"}, "in_rev-vdW-DF2": {"bonded": "I to 1 Si", "bonded_on_the_clean_face": "I to 1 Nb and 1 Si", "bonds_to_the_slab_Å": {"I1–Si(l)": [2.53]}, "bader_charge_e": -0.42, "work_function_eV": {"the_layer_alone": 4.77, "with_it": 4.77}, "structure_Å": "I1 0.00 0.00 2.78; Si(l) 0.82 0.52 0.44"}, "run_times": ["a search for a fragment's layers with the learned potential PET-MAD (120 atoms): 4,608 s on 16 vCPUs (AMD EPYC).", "anneals by molecular dynamics, and relaxations with a learned potential, and not DFT (102 atoms): 87 s on one shared H100.", "relaxations with a learned potential, and not DFT, 2 runs (102 to 103 atoms): 1 to 6 s each on one shared H100.", "rev-vdW-DF2 relaxation of a slab in our DFT code, 8 runs (102 to 103 atoms): 68 to 275 s each on 16 vCPUs (AMD EPYC, Intel Xeon).", "rev-vdW-DF2 single point on a slab in our DFT code, with a search for lower electronic states, 3 runs (102 to 103 atoms): 35 to 519 s each on 16 vCPUs (AMD EPYC, Intel Xeon).", "a search for a fragment's poses with the learned potential PET-MAD (103 atoms): 169 s on 16 vCPUs (Intel Xeon).", "r²SCAN+rVV10 single point on a slab in our DFT code, with a search for lower electronic states, 2 runs (102 to 103 atoms): 137 to 209 s each on 16 vCPUs (AMD EPYC, Intel Xeon).", "optB88-vdW single point on a slab in our DFT code, with a search for lower electronic states, 2 runs (102 to 103 atoms): 40 to 106 s each on 16 vCPUs (AMD EPYC, Intel Xeon).", "RPBE single point on a slab in our DFT code, with a search for lower electronic states, 2 runs (102 to 103 atoms): 26 to 85 s each on 16 vCPUs (AMD EPYC, Intel Xeon).", "rev-vdW-DF2 force constants of an adsorbate by finite differences in our DFT code (103 atoms): 156 s on 16 vCPUs (AMD EPYC)."]}